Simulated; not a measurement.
{"subject": "Diffusion of one Cu adatom on two layers of pseudomorphic Mo on Ta(110)", "series": ["Adatoms on two layers of pseudomorphic Mo on Ta(110), in which the adatom changes", "Cu adatoms on Ta(110), with a pseudomorphic cap beneath them, in which the cap changes"], "substrate": "The cell has Mo₃₂Ta₄₈ and one adatom, in 11.41 × 11.41 Å at 109°, and is 24.8 Å high. It was cut from the bcc crystal (a = 3.294 Å in r²SCAN+rVV10), with close-packed rows along x, and its lowest 32 atoms are held. The added element's arrangement is a chosen model, begun on the sites that continue the metal's own stacking, and wasn't compared with others, such as mixed, clustered or misfitted ones. The clean slab was relaxed in each semilocal method, also from one random shake, which found nothing lower by over 0.02 eV. No other reconstruction was tried, whatever the real face does.", "method": {"r²SCAN+rVV10": "Plane-wave PAW in the DFT code, with a cutoff of 450 eV (the middle of a smooth one), 3 × 3 k-points centred on Γ, Gaussian smearing of 0.15 eV extrapolated to zero, and a dipole correction. Sites and saddles were run without spin, unless a test of each found a lower magnetic state. Each site and saddle is converged to 0.03 eV/Å on DFT's own forces, and each saddle's DFT curvature along its path is negative or nearly zero, unless a doubt says otherwise. Forces had an SCF tolerance of 1e-6 eV an atom, which is looser than the default. Each energy had the default, and the program's search for lower electronic states.", "PBEsol": "Converged in the same way at its own lattice constant (-0.4%), with a cutoff of 420 eV. Its points began at r²SCAN+rVV10's, and it had no search of its own for other sites or paths.", "RPBE": "Converged in the same way at its own lattice constant (+1.4%), with a cutoff of 420 eV. Its points began at r²SCAN+rVV10's, and it had no search of its own for other sites or paths.", "search": "The learned potential PET-MAD-S v1.6.0 and then PET-OMat-S v1.0.0, corrected to this case's 10 r²SCAN+rVV10 points, proposed the structures. From 6 unlike places it found 1 site and traced 2 paths between sites, and 1 exchange with one surface atom, of which DFT followed the lowest if it came within about 0.6 eV of the hops. Every energy here is DFT's, but which sites a saddle joins, and the stability of each point in other directions, rest on that corrected potential. An exchange that DFT didn't follow can still end far below the adatom's lowest site.", "left_out": "The energies have no zero-point or thermal part, and no spin–orbit coupling. The cell is neutral, and the surface has no defects but those named."}, "known_errors": ["No measurement on a strained, capped, alloyed or partly covered metal was compared. Against 87 measured barriers on flat faces, mostly of metals, r²SCAN+rVV10's median error is 26% (0.08 eV), more often too high than too low, which misses our mark of 20%. Between cases that share an adatom or a substrate and differ by over 0.1 eV, it has the right order in 169 of 186 pairs, with a mean error of 47% of the mean difference. The measurements have errors too, and those of different laboratories sometimes differ severalfold. On the 67 that all three have, the median errors are 25% in r²SCAN+rVV10, 26% in PBEsol and 19% in RPBE.", "Against 26 measured adsorption energies of metal atoms, nearly all on metals, r²SCAN+rVV10's median error is 26% (0.53 eV; always guessing the measured median gives 15%), and it binds too strongly in 21. That misses our mark of 10%.", "A harder search from other starts, begun on another potential, was made for 24 random cases of this sort. It changed none of 31 barriers by over 0.03 eV, and 2 more had a value in only one of the searches. Rearranged structures are only met by chance, and it met one over 0.1 eV below the usual search's lowest in 1 of those cases. In one its lowest site was 1.6 eV (20%) higher.", "In 15 random cases on flat metals, two more layers with a finer k-mesh and more vacuum changed barriers by a mean of 0.01 eV (2% of their mean size) and at most 0.03 eV, and adsorption energies by a mean of 0.04 eV (1% or less of their mean size) and at most 0.14 eV. In 1 case the larger cell gave no barrier. In one more the two cells' lowest sites were unlike structures, 2.8 eV apart.", "In 11 random cases on flat metals, a wider cell changed barriers by a mean of 0.01 eV (3% of their mean size) and at most 0.07 eV, and adsorption energies by a mean of 0.04 eV (1% of their mean size) and at most 0.11 eV. In one more the two cells' lowest sites were unlike structures, 1.1 eV apart."], "meanings": "An adsorption energy is from the clean slab and the free atom, and is negative where the atom binds. A barrier for hopping is the highest saddle on the lowest route that was found from the adatom's lowest site to a copy of it, less that site's energy. A structure counts as rearranged, and not as a site, if an atom of the slab has left its place, or if the adatom lies over 2 Å below where it would touch the slab from above (by covalent radii).", "energies_eV": {"barrier for hopping, in the easiest direction": {"r²SCAN+rVV10": 0.32, "PBEsol": 0.327, "RPBE": 0.256}, "adsorption energy": {"r²SCAN+rVV10": -3.69, "PBEsol": -3.67, "RPBE": -2.862}}, "agreement_between_methods": ["The barrier for hopping spans 0.071 eV among these 3 methods, or 24% of their mean size.", "The adsorption energy spans 0.828 eV among these 3 methods, or 24% of their mean size.", "They agree on the sign of each energy that more than one of them gives."], "rates_per_second": {"about": "At 25, 100, 250 and 400 °C, for crossing one copy of that saddle from the site that its barrier counts from, by transition-state theory with no tunnelling or recrossing. Every method takes r²SCAN+rVV10's prefactors, which treat the adatom alone, on a held slab, as a quantum harmonic oscillator. The prefactors haven't been checked against measurements, and an error of 0.1 eV in a barrier changes a rate 49-fold at 25 °C and 5.6-fold at 400 °C.", "hopping, in the easiest direction": {"prefactor": "9.9e11, 9.9e11, 9.9e11, 9.9e11 (from vibrations of 0.9, 3.9 and 4.9 THz at the site, and 3.5 and 5.3 THz across the saddle)", "r²SCAN+rVV10": "3.9e6, 4.7e7, 8.2e8, 4.0e9", "PBEsol": "2.9e6, 3.8e7, 7.0e8, 3.5e9", "RPBE": "4.7e7, 3.5e8, 3.4e9, 1.2e10", "fastest_over_slowest": "16, 9.1, 4.8, 3.4"}}, "routes_in_r²SCAN+rVV10": {"barrier for hopping, in the easiest direction": "Routes of this height span the whole plane. On the corrected potential one of them has 1 move, of 2.9 Å, and advances by (-2.9, 0.0) Å."}, "sites_and_saddles_in_r²SCAN+rVV10": {"lowest site": {"place": "a long bridge (the lattice's own site)", "nearest_neighbours_A": "2 Mo at 2.49, 1 Mo at 2.90, 1 Mo at 2.91", "height_over_the_clean_slab's_outermost_atom_A": 1.74, "most_displaced_atom_of_the_slab": "Mo, by 0.12 Å", "adatom's_Bader_charge_e": -0.33, "adatom's_Hirshfeld_moment_muB": 0.0, "change_in_the_work_function_eV": -0.06, "atoms_around_the_adatom_A": "Cu 0.00 0.00 0.00; Mo 1.01 1.45 -1.75; Mo -1.03 -1.44 -1.75; Mo 1.91 -1.35 -1.71; Mo -1.93 1.36 -1.71; Mo -0.01 0.01 -3.72"}, "saddle of the hop": {"energy_over_the_lowest_site_eV": 0.32, "place": "a short bridge", "nearest_neighbours_A": "2 Mo at 2.47", "height_over_the_clean_slab's_outermost_atom_A": 1.91, "most_displaced_atom_of_the_slab": "Mo, by 0.12 Å", "adatom's_Bader_charge_e": -0.28, "adatom's_Hirshfeld_moment_muB": 0.0, "change_in_the_work_function_eV": -0.12, "adatom's_rough_share_of_the_motion_along_the_path": 0.98, "atoms_around_the_adatom_A": "Cu 0.00 0.00 0.00; Mo -0.50 1.46 -1.93; Mo 0.50 -1.46 -1.93; Mo 2.35 1.33 -1.88; Mo -2.36 -1.33 -1.88; Mo -3.33 1.36 -1.91; Mo 3.33 -1.36 -1.91; Mo 1.43 0.00 -3.89; Mo -1.43 0.00 -3.89"}}, "clean_surface": {"work_function_eV": {"r²SCAN+rVV10": 4.53, "PBEsol": 4.49, "RPBE": 4.22}, "top_layer's_d_band_centre_from_the_Fermi_level_eV": {"r²SCAN+rVV10": {"Mo": -0.05}}}, "free_atom": {"moment_muB": {"r²SCAN+rVV10": 1.0, "PBEsol": 1.0, "RPBE": 1.0}}, "run_times": ["r²SCAN+rVV10 relaxation of a bulk metal in the DFT code (1 atoms): 12 s on 8 vCPUs (AMD EPYC).", "r²SCAN+rVV10 relaxation of a clean slab (80 atoms): 1,006 s on 16 vCPUs (AMD EPYC).", "search for sites and paths on the learned potential PET-MAD-S v1.6.0 (81 atoms): 310 s on 8 vCPUs (AMD EPYC).", "r²SCAN+rVV10 single points that steer the search in the DFT code, 2 runs (81 atoms): 127 to 450 s each on 16 vCPUs (AMD EPYC, Intel Xeon).", "search for sites and paths on the learned potential PET-OMat-S v1.0.0, corrected to the DFT points so far, 2 runs (81 atoms): 145 to 173 s each on 8 vCPUs (AMD EPYC).", "r²SCAN+rVV10 points that settle a minimum, and its search for lower states, in the DFT code (81 atoms): 2,389 s on 16 vCPUs (Intel Xeon).", "r²SCAN+rVV10 points that settle a saddle, and its search for lower states, in the DFT code (81 atoms): 2,853 s on 16 vCPUs (AMD EPYC).", "r²SCAN+rVV10 single point of a clean slab, with the search for lower states, in the DFT code (80 atoms): 1,041 s on 16 vCPUs (AMD EPYC).", "r²SCAN+rVV10 states of a free atom in the DFT code (1 atoms): 31 s on 8 vCPUs (AMD EPYC).", "r²SCAN+rVV10 single points for the adatom's vibrations in the DFT code, 2 runs (81 atoms): 492 to 560 s each on 16 vCPUs (AMD EPYC).", "PBEsol relaxation of a bulk metal in the DFT code (1 atoms): 8 s on 8 vCPUs (AMD EPYC).", "PBEsol relaxation of a clean slab, 2 runs (80 atoms): 42 to 503 s each on 16 vCPUs (AMD EPYC).", "PBEsol single point of a clean slab, with the search for lower states, in the DFT code (80 atoms): 671 s on 16 vCPUs (Intel Xeon).", "PBEsol states of a free atom in the DFT code (1 atoms): 11 s on 8 vCPUs (AMD EPYC).", "PBEsol points that settle a minimum, and its search for lower states, in the DFT code (81 atoms): 822 s on 16 vCPUs (AMD EPYC).", "PBEsol points that settle a saddle, and its search for lower states, in the DFT code (81 atoms): 818 s on 16 vCPUs (AMD EPYC).", "RPBE relaxation of a bulk metal in the DFT code (1 atoms): 9 s on 8 vCPUs (AMD EPYC).", "RPBE relaxation of a clean slab, 2 runs (80 atoms): 48 to 548 s each on 16 vCPUs (AMD EPYC).", "RPBE single point of a clean slab, with the search for lower states, in the DFT code (80 atoms): 905 s on 16 vCPUs (AMD EPYC).", "RPBE states of a free atom in the DFT code (1 atoms): 11 s on 8 vCPUs (AMD EPYC).", "RPBE points that settle a minimum, and its search for lower states, in the DFT code (81 atoms): 676 s on 16 vCPUs (AMD EPYC).", "RPBE points that settle a saddle, and its search for lower states, in the DFT code (81 atoms): 1,526 s on 16 vCPUs (AMD EPYC)."]}